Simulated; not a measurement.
{"formula": "V3O2F6", "space_group": "P-1", "property": "magnetic ground state among collinear orders", "method": {"name": "r²SCAN+U (U = 1 eV on V)", "program": "dft", "known_error": "On oxides and halides with a U in our tests, it told rightly whether a magnet has a net moment or is an antiferromagnet in 158 of 184, missed measured ordered moments by 0.3 μB on average, and gave an order to 10 of 11 that really have none. Its competing phases and elements may have used one too. Put on one zero, their energies agreed within 0.13 meV per atom in nine of ten, but about one magnetic run in fifty ended in another state."}, "notes": ["The moments are spins alone, and a site's is that within a sphere whose radius is about 0.4 of its atom's shortest bond.", "A label such as V1 counts that element's sites, in the structure's order.", "In our tests on five chlorides and bromides, the gap in r²SCAN with a U was up to 1.5 eV too narrow. We have tested no fluoride, whose gap may be several eV too narrow."], "caution": "Some of these results are doubtful; see the notes after them.", "values": {"magnetic_order": "ferromagnetic", "kind_of_order_is_decided_in_this_method": true, "net_moment_μB_per_formula_unit": 5.0, "magnetisation_T": 0.46, "site_moments_μB": {"V1": 1.46, "V2": 1.56, "V3": 1.46, "V4": 0.94, "O1": -0.11, "O2": -0.06}, "list_of_orders": [{"order": "parallel spins", "energy_meV_per_magnetic_atom": 0}, {"order": "spins opposed in none of the V2–V4 pairs at 2.99 Å, none of the V2–V3 pairs at 3.47 Å, none of the V3–V4 pairs at 3.48 Å, none of the V1–V4 pairs at 3.48 Å, none of the V2–V3 pairs at 3.59 Å and all of the V3–V4 pairs at 3.68 Å", "energy_meV_per_magnetic_atom": 3.1}, {"order": "spins opposed in all of the V2–V4 pairs at 2.99 Å, all of the V2–V3 pairs at 3.47 Å, none of the V3–V4 pairs at 3.48 Å, none of the V1–V4 pairs at 3.48 Å, all of the V2–V3 pairs at 3.59 Å and none of the V3–V4 pairs at 3.68 Å", "energy_meV_per_magnetic_atom": 12.9}]}, "structure": {"cell": {"a": 4.663, "b": 5.412, "c": 10.187, "alpha": 83.27, "beta": 89.55, "gamma": 90.01}, "sites": [["V", "1a", 0, 0, 0], ["V", "1f", 0.5, 0, 0.5], ["V", "2i", 0.0152, 0.762, 0.743], ["V", "2i", 0.4748, 0.7724, 0.247], ["O", "2i", 0.1988, 0.96, 0.1773], ["O", "2i", 0.3162, 0.979, 0.6761], ["F", "2i", 0.1616, 0.7223, 0.9237], ["F", "2i", 0.1836, 0.2006, 0.4239], ["F", "2i", 0.2274, 0.4676, 0.6974], ["F", "2i", 0.2902, 0.4695, 0.194], ["F", "2i", 0.312, 0.1951, 0.9217], ["F", "2i", 0.323, 0.7146, 0.421]], "relaxed_in": "r²SCAN+U (U = 1 eV on V)", "starting_structure": "a calculated one from the Materials Project"}, "ground_state": {"method": "r²SCAN+U", "program": "dft", "energy_above_hull_meV_per_atom": 25}, "notes_on_the_results": {"notes": ["By their coarse meshes of k-points, the list's energies can be several meV off.", "The pairs that F bridges at over 140° are V–F–V at 3.74 Å (145°).", "This is the lowest state found from 36 collinear starts. The list's distances and energies, per V, are from rougher runs with fewer k-points, on the structure relaxed from parallel spins. With the two compared states relaxed and with the full k-points, the best other state lies 2.9 meV per V higher. The list leaves out further states, from +16.1 up.", "The electrons with a U may settle in several states, and this is the lowest that a search found in this cell."]}}